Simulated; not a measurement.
{"formula": "Na3Sr3GaAs4", "space_group": "P6_3mc", "property": "piezoelectric response", "method": {"name": "r²SCAN+rVV10, from the Berry phases and stresses of strained cells, the Born charges and the vibrations at Γ, at 0 K, with the response to a field in r²SCAN", "program": "dft", "known_error": "In our tests of r²SCAN on three crystals like wurtzite, d₃₃ was 2 to 20% from the measured one, and a soft crystal's coefficients, or those whose electrons' and atoms' parts largely cancel, can be much further off."}, "notes": ["The coefficients are the independent ones of one domain, in Voigt's notation, with x along a and y in the plane of a and b. e is for a held strain, and d for a free crystal. Both change sign in the inverted crystal."], "caution": "The crystal's structure or ground state is in some doubt; see the notes after the results.", "values": {"largest_longitudinal_e_C_per_m2": 0.44, "largest_longitudinal_d_pC_per_N": 7.8, "largest_shear_d_pC_per_N": 8.8, "size_of_hydrostatic_d_pC_per_N": 0.2, "largest_longitudinal_g_mV_m_per_N": 53.1, "largest_thickness_coupling_k2_percent": 1.8, "largest_shear_thickness_coupling_k2_percent": 1.5, "largest_clamped_film_e31f_C_per_m2": 0.31, "largest_harvesting_figure_GPa": 0.69, "e_C_per_m2": {"e15": -0.02, "e31": 0.2, "e33": -0.44}, "d_pC_per_N": {"d15": -0.8, "d31": 3.8, "d33": -7.8}, "elastic_constants_GPa": {"C11": 69.5, "C12": 23.5, "C13": 19.8, "C33": 75.7, "C44": 23.8}}, "structure": {"cell": {"a": 9.558, "c": 7.522}, "sites": [["Na", "6c", 0.1354, 0.8646, 0], ["Sr", "6c", 0.4782, 0.5218, 0.3306], ["Ga", "2b", "1/3", "2/3", 0.7042], ["As", "2b", "1/3", "2/3", 0.0473], ["As", "6c", 0.1887, 0.8113, 0.6098]], "relaxed_in": "r²SCAN+rVV10", "starting_structure": "a measured one from the Crystallography Open Database"}, "ground_state": {"method": "r²SCAN+rVV10", "program": "dft", "energy_above_hull_meV_per_atom": 0, "magnetic_order": "none"}, "notes_on_the_results": {"notes": ["The longitudinal e is largest in size along c, at −0.44 C/m². Of that, −0.24 comes from the electrons with the atoms held, and −0.20 from the atoms' shifts, to which the vibration at 97 cm⁻¹ (50% Sr, 21% Ga and 21% Na, by kinetic energy) gives −0.10.", "A plate's most nearly longitudinal thickness vibration has a coupling k² of up to 1.8%, with the plate's normal along c. Along it, the static permittivity with the cell held is 16.0, and the stiffness against stretching is 76 GPa. A shear thickness vibration's k² is up to 1.5%, with the normal along any direction 38° from c. Its motion is along (x, y, z) = (0.82, 0.00, −0.58) if the normal lies between x and z, with an e of 0.23 C/m² in size and a stiffness at zero field of 26.2 GPa. The static permittivity along that normal is 15.0.", "In a film that its substrate holds in the plane, the transverse coefficient e₃₁,f, which is the charge on its faces for a stretch in the plane, is up to 0.31 C/m² in size, with the film's normal along c. With that normal, e₃₁,f is +0.31 C/m² for any stretch in the plane. Of the +0.31, +0.17 comes from the electrons with the atoms held, and +0.14 from the atoms' shifts, to which the vibration at 134 cm⁻¹ (58% As, 19% Sr and 14% Na, by kinetic energy) gives +0.23. The harvesting figure e₃₁,f²/ε is up to 0.69 GPa, with the normal along c, where the film's relative permittivity is 16.3.", "In size, the largest longitudinal d is 7.8 pC/N, along c. The largest voltage coefficient g of a plate with electrodes on its faces, which is d over the free crystal's permittivity, both along its normal, is 53.1 mV m/N, along c. The largest shear coefficient of any cut is 8.8 pC/N in size, with the field along any direction 36° from c, and the shear in a plane that contains the field. The hydrostatic coefficient, which is the polarisation that an equal pressure on all sides gives, is 0.2 pC/N in size. For a field along the polar axis, in whichever sense gives the larger result, the least of the three principal strain coefficients is −3.8 pC/N.", "The remaining notes are on the crystal's structure and ground state.", "At its size, the gap in r²SCAN+rVV10 is typically 20 to 40% too narrow, by our tests, and can be under half the real one."]}, "run_times": {"this_property": ["r²SCAN+rVV10 finite-difference Γ-point phonons with their ground state (22 atoms, 80 k-points): 5.6 min on 16 vCPUs (Intel Xeon).", "r²SCAN DFPT permittivity and Born charges with their ground state (22 atoms, 80 k-points, further k-points of its own for the field's response): 1.8 min on 16 vCPUs (AMD EPYC).", "r²SCAN+rVV10 single point with Berry-phase polarisation, 5 runs (22 atoms, 150 k-points): 14 s to 2.0 min each on 16 vCPUs, summing to 4.1 min.", "Together these used 3.0 vCPU-hours."]}}